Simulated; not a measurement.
{"formula": "Pt5AgP2", "space_group": "Immm", "property": "optical response and colour of a metal", "method": {"name": "r²SCAN", "program": "dft", "known_error": "In our tests on 21 metals, its reflectance near 633 nm missed the measured one by 4 percentage points in the median, but by 19 to 28 in copper, TiN and AuAl₂, and in an earlier test by 38 in VN."}, "notes": ["The spectrum is that of independent particles, without local fields or spin–orbit coupling. The free electrons' damping isn't calculated, but taken as 0.1 eV. The transitions between bands are smeared by 0.1 eV, and their lifetimes, which would smooth peaks and dips, are left out.", "A reflectance is a flat surface's at normal incidence, and the colour is that of its mirror reflection in daylight. They and ε are means over polarisations. The film is free-standing and has that mean ε, and the sunlight is AM1.5G. The sphere is far smaller than the wavelength, and a value for a range is a mean over photon energy.", "The lowest plasmon is taken as the first energy at which ε₁ rises through zero with an ε₂ under 2, or under 5 if that zero is sharp. The strongest peak of energy loss can lie far higher. Over 8 eV ε₁ often grazes zero, so the plasmon can be many eV wide, and another zero could have counted. Its energy hasn't been tested against measurement."], "values": {"unscreened_plasma_energy_of_free_electrons_eV": 3.66, "least_unscreened_plasma_energy_over_polarisations_eV": 3.45, "polarisation_of_plasmon_and_onset": "along c", "lowest_plasmon_eV": 17.33, "interband_onset_eV": null, "reflectance_percent": {"450 nm": 48, "550 nm": 52, "633 nm": 52, "650 nm": 52}, "permittivity_at_633_nm": {"ε1": 3.2, "ε2": 19}, "interband_ε2": {"0.5 eV": 38, "0.75 eV": 43, "1 eV": 34, "1.25 eV": 29, "1.5 eV": 25, "2 eV": 19, "3 eV": 12, "5 eV": 8.4}, "colour_CIELAB": {"L*": 77, "a*": -2, "b*": 4, "C*": 5}, "sunlight_absorbed_by_an_opaque_piece_percent": 45, "daylight_through_a_10_nm_film_percent": 23, "width_of_hyperbolic_range_eV": 0.0, "absorption_of_a_small_sphere_in_water_um2_per_um3": {"400 to 700 nm": 16, "700 to 1350 nm": 5.1}, "mean_interband_ε2_from_800_to_2500_nm": 34}, "structure": {"cell": {"a": 3.692, "b": 6.847, "c": 10.053}, "sites": [["Pt", "2a", 0, 0, 0], ["Pt", "8l", 0, 0.2657, 0.3583], ["Ag", "2d", 0.5, 0, 0.5], ["P", "4i", 0, 0, 0.2289]], "relaxed_in": "r²SCAN", "starting_structure": "a calculated one from the Alexandria database"}, "ground_state": {"method": "r²SCAN", "program": "dft", "energy_above_hull_meV_per_atom": 86, "magnetic_order": "none"}, "notes_on_the_results": {"notes": ["The free electrons' plasma energy is 3.66 eV (3.5 along a, 3.6 along b and 3.9 along c). The plasmon is given for light polarised along c, where the crystal conducts best. That polarisation's ε₁ first rises through zero at 0.54 eV, but with an ε₂ of 56 that is too damped to count as a plasmon. The lowest zero that is sharp, or has little loss, is the plasmon at 17.33 eV.", "Up to 8 eV, the mean ε₂ of the transitions between bands has a local peak of 44 at 0.7 eV. For light polarised along c, the ε₂ of the transitions between bands is already over 1 at 0.3 eV, the lowest energy that is looked at, so no onset is given. A clear window, in which it stays under 1 just above the plasmon, is looked for only where the plasmon lies under 5 eV.", "At 633 nm, by axis, ε is 4.2 + 19i along a, 8.7 + 21i along b and −3.3 + 18i along c. Depending on the polarisation, it reflects 50% along a, 50% along b and 55% along c, a contrast of 6 points by the unrounded values.", "The absorption of a small sphere of it in water has no strong, clear peak between 0.5 and 5 eV, but rises to 47 μm² per μm³ by 5 eV. The sphere's plasmon needs ε₁ near −3.5 and a small ε₂.", "From 0.64 eV to 2.55 eV, ε₁ is negative for one polarisation and positive for another, and that is the widest of several such stretches. But to count as hyperbolic it has to be larger in size than ε₂ in both, and no such range is 0.05 eV wide. Within that stretch it comes nearest at 1.72 eV, where ε is 4.1 + 19i along a, 9.1 + 19i along b and −7.1 + 22i along c."]}, "run_times": {"this_property": ["r²SCAN single point with independent-particle optics (8 atoms, 540 k-points, 270-point k-mesh for the optics, 125 bands, k·p interpolation between the k-points): 47 s on 4 vCPUs (AMD EPYC)."]}}